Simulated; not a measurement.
{"formula": "Ca3Ag2Si4", "space_group": "C2/m", "property": "plasma frequency and Fermi velocity", "method": {"name": "r²SCAN", "program": "The DFT code and BoltzTraP2 26.3.1", "known_error": "In our tests on 28 metals, its plasma frequencies missed the measured ones by 13% in the median and were mostly too high, most of all in the magnets Fe and FeSn, at 1.7 and 2.6 times the measured."}, "notes": ["BoltzTraP2 interpolated the bands from 2393 irreducible k-points. The sums over the Fermi surface are at 300 K, without spin–orbit coupling. The plasma frequency is Drude's, unscreened. All electrons are taken to have one mean free path λ, which isn't calculated. Correlations that make electrons heavier are left out."], "values": {"plasma_frequency_eV": 3.39, "rms_fermi_velocity_1e5_m_per_s": 4.99, "resistivity_times_mean_free_path_1e-16_ohm_m2": 23.2, "lowest_plasma_frequency_eV": 2.1, "highest_plasma_frequency_eV": 4.58, "resistivity_times_mean_free_path_along_best_axis_1e-16_ohm_m2": 13.7, "resistivity_times_mean_free_path_along_worst_axis_1e-16_ohm_m2": 52.0}, "structure": {"cell": {"a": 11.397, "b": 4.095, "c": 8.574, "beta": 100.68}, "sites": [["Ca", "2a", 0, 0, 0], ["Ca", "4i", 0.3361, 0, 0.332], ["Ag", "4i", 0.3879, 0, 0.7227], ["Si", "4i", 0.0516, 0, 0.3977], ["Si", "4i", 0.2789, 0, 0.9444]], "relaxed_in": "r²SCAN", "starting_structure": "a calculated one from the Alexandria database"}, "ground_state": {"method": "r²SCAN", "program": "dft", "energy_above_hull_meV_per_atom": 51, "magnetic_order": "none"}, "notes_on_the_results": {"notes": ["The plasma frequency is 4.58 eV along b, 3.01 at 3° from [10−1] and 2.10 at 20° from [101], with a root mean square of 3.39. On their own k-mesh, these sums have 0.38 states per eV and atom at the Fermi level.", "The resistivity times λ is 13.7 × 10⁻¹⁶ Ω m² along b, 27.0 at 7° from [10−1] and 52.0 at 23° from [101], with a harmonic mean of 23.2."]}, "run_times": {"this_property": ["r²SCAN single point with band energies, 8 runs (9 atoms, 240 k-points): from 9 s (bands at 111 k-points) to 18 s (bands at 1,196 k-points) on 16 vCPUs, summing to 2.0 min.", "BoltzTraP2, band interpolation and Boltzmann transport, 4 runs (9 atoms): from 4 s (4 bands, 111 irreducible k-points) to 27 s (5 bands, 2,393 irreducible k-points) on 4 vCPUs (AMD EPYC), summing to 42 s.", "Together these used 35 vCPU-minutes."]}}